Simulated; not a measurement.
{"step": "P(CH3)3* → P(CH3)2* + CH3*", "face": "η₂-CuAl(001)", "about": "Part of a network of reactions for the thermal atomic layer deposition of CuAl on itself. The slab was cut from the crystal at rev-vdW-DF2's lattice (a = 12.064, b = 4.085, c = 6.914 Å), and is 11.3 Å thick, with its lowest 70% of atoms held and Al and Cu outermost. That cell is monoclinic, with β = 124.9°. In rev-vdW-DF2 it had the lowest surface energy of 43 endings of 6 low-index faces that aren't polar, each in its smallest cell, at chemical potentials midway between those of the film's equilibria with its two neighbouring solids. In rev-vdW-DF2's tests of this slab with Cl, CO and an adatom, a finer k-mesh than the energies' moved an energy of adsorption by up to 0.02 eV (1.6%), a wider cell (where the site was the same) by 0.01 eV (1.1%), and more held layers by 0.05 eV (3.6%), where the percentages are of those energies' mean size. The film is taken to be this form of the crystal, though it may grow in another, or be amorphous.", "method": "Plane-wave PAW DFT in our DFT code. rev-vdW-DF2 made the structures and vibrations, from starts that learned potentials proposed, and r²SCAN+rVV10, optB88-vdW and RPBE are single points on those structures. optB88-vdW is close kin to rev-vdW-DF2, so their agreement shows little, and RPBE has no dispersion, so it binds large fragments too weakly. A star marks what is adsorbed. Each fragment is alone in its cell on a clean face, where a film that grows is crowded and rough. Energies are electronic, with no zero-point energy unless they say so. The slab is Al60Cu55, with its lowest 80 atoms held, in a cell of 1.23 nm² by 30 Å, with a dipole correction. Its k-mesh is 2×2 shifted for structures and 3×3 shifted for energies, which are extrapolated from a Gaussian smearing of 0.2 eV. Each energy had a search for lower electronic states. rev-vdW-DF2's also tested for a magnet, and the other methods have spin only where it found one. Wavenumbers are with the slab held still, so by the reduced mass the stretch of a bond to one of its atoms is too low, by up to about half where that atom is much the lighter. Reactants and products are each at their lowest found, and apart, from runs that aren't among those timed here. Free molecules and solids were relaxed in rev-vdW-DF2 too, in cells and meshes of their own, and each method has one cutoff for them and the slab. Atoms count as bonded within 1.22 times the sum of their covalent radii plus 0.1 Å, and hollows of different stacking aren't told apart.", "search": "The learned potential PET-MAD began 18 scans and 40 guesses with the bonds half made, and refined the lowest, which it also tried at 24 other places. Another learned potential climbed from 32 copies of the lowest tops. DFT tried 3 of the lowest paths, and a lower one may exist. Moves between sites and conformers are taken to be faster than the step. One calculator jumped between all these structures, which is the likely cause of any warning on its trajectory's energy.", "known_errors": ["Against 15 barriers of small molecules on Ru, Rh, Ir and NiAl, derived from measurements (three are those of functionals that match molecular beams, one of them RPBE), the mean absolute error was 0.41 eV (46% of the mean size) in rev-vdW-DF2, 0.50 (55%) in r²SCAN+rVV10, 0.35 (39%) in optB88-vdW and 0.16 (18%) in RPBE. On average rev-vdW-DF2 put the 7 from the gas 0.56 eV (77%) too low, the 5 splittings on the surface 0.29 eV (31%) too low and the 3 recombinations 0.28 eV (22%) too high. In rev-vdW-DF2, 29 differences between them of over 0.2 eV (0.87 on average) were 58% off, and 86% had the right sign. So rev-vdW-DF2 missed our pass mark (0.2 eV and 25%, with differences under 50% off and 85% right in sign). RPBE met it. Trends between faces are barely tested. No measured case had a halogen, a precursor or a large ligand, or was on Mo or a silicide.", "A random 162 steps were searched again on PET-MAD alone, about three times as hard and from another seed. In rev-vdW-DF2 its top was over 0.1 eV lower (about 14% of a typical barrier) in 24, and that much higher in 11. Only 10 of the lower ones were converged saddles that lead to the products, and those were at most 0.5 eV lower.", "As a test of the program alone, VASP made r²SCAN+rVV10 single points on the same structures for 1099 steps of smaller fragments without spin. Its barriers differed from our DFT code's by a mean 0.004 eV (0.6% of their mean size), and by at most 0.03."], "outcome": "The top is a saddle that was converged on DFT's forces, with a negative curvature along its mode. DFT relaxations from its two sides gave the structures before and after it. Those could stop at 0.05 eV/Å, so either may be a shelf and no true minimum.", "top_above_the_reactants_eV": {"rev-vdW-DF2": 1.73, "r²SCAN+rVV10": 1.98, "optB88-vdW": 1.69, "RPBE": 1.86, "range": "0.29 eV, 16% of their mean size (0.29 eV without RPBE)"}, "top_above_the_free_molecule_eV": {"rev-vdW-DF2": 0.36, "r²SCAN+rVV10": 0.46, "optB88-vdW": 0.27, "RPBE": 1.24, "range": "0.97 eV, 167% of their mean size (0.19 eV without RPBE)", "signs": "agree"}, "reaction_energy_eV": {"rev-vdW-DF2": -0.59, "r²SCAN+rVV10": -0.48, "optB88-vdW": -0.68, "RPBE": -0.58, "range": "0.20 eV, 34% of their mean size (0.20 eV without RPBE)", "signs": "agree"}, "rates": {"about": "By transition-state theory, at kT/h over the highest in free energy of the top and the two sides, with no tunnelling, diffusion or count of equivalent paths. Where two fragments meet, a constant is per site, and is to be multiplied by both coverages. The adsorbate's atoms vibrate harmonically on a rigid slab, with imaginary modes and those under 50 cm⁻¹ raised to that, which understates the entropy of what is loosely bound.", "°C": [200, 300, 400], "forward": {"rev-vdW-DF2_zero_point_change_to_the_top_eV": -0.11, "rev-vdW-DF2_prefactor_over_the_top_at_300_°C_per_s": "1.8e+13", "log10_rate_constant_per_s": {"rev-vdW-DF2": [-4.1, -1.0, 1.2], "r²SCAN+rVV10": [-6.8, -3.2, -0.7], "optB88-vdW": [-3.8, -0.7, 1.4], "RPBE": [-5.6, -2.2, 0.2], "range": [3.0, 2.5, 2.1], "range_without_RPBE": [3.0, 2.5, 2.1]}}, "backward": {"rev-vdW-DF2_zero_point_change_to_the_top_eV": -0.03, "rev-vdW-DF2_prefactor_over_the_top_at_300_°C_per_s": "1.3e+13", "log10_rate_constant_per_s": {"rev-vdW-DF2": [-11.3, -7.0, -4.0], "r²SCAN+rVV10": [-12.8, -8.3, -5.1], "optB88-vdW": [-11.9, -7.5, -4.4], "RPBE": [-12.6, -8.1, -4.9], "range": [1.5, 1.3, 1.1], "range_without_RPBE": [1.5, 1.3, 1.1]}}, "from_the_gas": {"about": "Of an ideal gas that is trapped at every collision, and then either leaves or takes this step, on 15 sites a nm².", "collisions_per_site_and_s_at_10_Pa": [9300.0, 8400.0, 7800.0], "log10_chance_per_collision": {"rev-vdW-DF2": [-6.8, -6.0, -5.4], "r²SCAN+rVV10": [-7.8, -6.8, -6.1], "optB88-vdW": [-5.8, -5.2, -4.7], "RPBE": [-16.2, -13.7, -12.0], "range": [10.4, 8.5, 7.3], "range_without_RPBE": [2.0, 1.6, 1.4]}}}, "in_rev-vdW-DF2": {"apart": {"P(CH3)3*": "P to 1 Al", "CH3*": "C to 1 Al", "P(CH3)2*": "P to 2 Al"}, "along_the_path": {"before": {"eV_against_the_top_on_the_structures_mesh": -1.71, "parting_C1–P5_Å": 1.83, "bonded": "P to 1 Al"}, "top": {"eV_against_the_top_on_the_structures_mesh": 0.0, "parting_C1–P5_Å": 2.41, "bonded": "C to 1 Al; P to 2 Al"}, "after": {"eV_against_the_top_on_the_structures_mesh": -1.34, "parting_C1–P5_Å": 3.35, "bonded": "C to 1 Al; P to 2 Al"}}, "at_the_top": {"bonds_to_the_slab_Å": {"C1–Al(s)": [2.54], "P5–Al(s)": [2.49, 2.52]}, "own_bonds_Å": {"P5–C6": 1.85, "P5–C10": 1.85}, "bader_charge_e": -0.75, "bader_charges_e": {"C1": -0.35, "P5": 0.4, "C6": -0.49, "C10": -0.48}, "work_function_eV": {"clean": 4.09, "with_it": 3.6}, "largest_move_of_a_slab_atom_Å": 0.51, "wavenumbers_cm-1": "348i 24 63 85 99 108 132 151 165 188 250 279 335 528 561 643 695 800 839 863 913 1017 1250 1266 1364 1378 1395 1400 1402 1413 2935 2942 2953 3014 3019 3028 3034 3072 3077", "structure_Å": "C1 0.00 0.00 2.75; H2 -1.07 0.20 2.62; H3 0.22 -0.38 3.75; H4 0.62 0.88 2.55; P5 0.54 -2.23 2.00; C6 2.06 -2.25 3.04; H7 2.38 -3.29 3.17; H8 1.88 -1.80 4.02; H9 2.86 -1.69 2.53; C10 -0.75 -2.82 3.18; H11 -1.74 -2.79 2.70; H12 -0.77 -2.23 4.10; H13 -0.52 -3.87 3.42; Al(s) 0.39 -0.40 0.27; Al(s) 0.62 -3.97 0.22"}}, "notes": ["No barrier was sought between the gas and its adsorbed state."], "run_times": ["a search for a fragment's poses with the learned potential PET-MAD (128 atoms): 1,311 s on 16 vCPUs (Intel Xeon).", "a search for a step's saddles with the learned potential PET-MAD (128 atoms): 3,159 s on 16 vCPUs (Intel Xeon).", "rev-vdW-DF2 search for a saddle and its ends in our DFT code, with the learned potential PET-MAD choosing the steps (128 atoms): 2,811 s on 16 vCPUs (Intel Xeon).", "rev-vdW-DF2 relaxation of a slab in our DFT code (115 atoms): 109 s on 16 vCPUs (Intel Xeon).", "rev-vdW-DF2 single point on a slab in our DFT code, with a search for lower electronic states, 3 runs (115 to 128 atoms): 36 to 1,046 s each on 16 vCPUs (AMD EPYC, Intel Xeon).", "r²SCAN+rVV10 single point on a slab in our DFT code, with a search for lower electronic states, 2 runs (115 to 128 atoms): 228 to 281 s each on 16 vCPUs (AMD EPYC).", "optB88-vdW single point on a slab in our DFT code, with a search for lower electronic states, 2 runs (115 to 128 atoms): 101 to 135 s each on 16 vCPUs (AMD EPYC, Intel Xeon).", "RPBE single point on a slab in our DFT code, with a search for lower electronic states, 2 runs (115 to 128 atoms): 85 to 146 s each on 16 vCPUs (AMD EPYC, Intel Xeon).", "searches for saddles and their ends with a learned potential, and not DFT (128 atoms): 17 s on one shared H100.", "rev-vdW-DF2 force constants of an adsorbate by finite differences in our DFT code, 3 runs (128 atoms): 695 to 938 s each on 16 vCPUs (AMD EPYC, Intel Xeon)."]}